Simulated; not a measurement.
{"formula": "C20H12CuN2O4", "space_group": "C2/c", "property": "effective masses", "method": {"name": "r²SCAN+rVV10 without spin–orbit coupling or phonons, as the bare bands' conductivity masses, averaged over each edge's carriers at 300 K", "program": "The DFT code and BoltzTraP2 26.3.1"}, "notes": ["A carrier's mass is the harmonic mean over directions.", "The distance to the next band is the least at one k-point, among the states within 0.1 eV of the edge.", "A density-of-states mass is that of one band with both spins which would hold as many carriers.", "The moments are held in their order, which a real crystal may have lost at 300 K. Another order, even of nearly the same energy, can halve or double a heavy mass.", "Values are capped at 50 mₑ. A heavier mass is only rough, and the interpolation's noise can make it far too light.", "Coordinates of k are in the reciprocal axes of the conventional cell.", "The remaining notes are on the crystal's structure and ground state.", "r²SCAN binds monovalent Cu in oxides too weakly against divalent Cu and the metal, by about 0.1 eV for each Cu atom in our test against measurement. So it makes Cu₂O unstable against CuO and Cu, though the real one is stable.", "Without a U, the gap in r²SCAN+rVV10 of a compound with moments on an open d shell can be several times too narrow.", "r²SCAN+rVV10 can choose the wrong magnetic order, or give one to a crystal that really has none."], "caution": "Some of these results are doubtful; see the notes after them.", "structure": {"cell": {"a": 15.096, "b": 9.974, "c": 10.18, "beta": 90.99}, "sites": [["N", "8f", 0.0538, 0.2002, 0.3535], ["H", "8f", 0.0526, 0.3398, 0.8429], ["H", "8f", 0.1229, 0.0975, 0.4982], ["H", "8f", 0.1106, 0.1535, 0.0814], ["H", "8f", 0.1485, 0.5267, 0.5068], ["H", "8f", 0.1875, 0.3014, 0.5991], ["H", "8f", 0.2117, 0.2814, 0.2336], ["Cu", "4e", 0, 0.0486, 0.25], ["C", "8f", 0.03, 0.3215, 0.3047], ["C", "8f", 0.0297, 0.4339, 0.8011], ["C", "8f", 0.0612, 0.4435, 0.3572], ["C", "8f", 0.108, 0.1953, 0.4573], ["C", "8f", 0.1214, 0.4355, 0.4641], ["C", "8f", 0.1337, 0.1018, 0.8245], ["C", "8f", 0.1436, 0.3117, 0.5144], ["C", "8f", 0.1713, 0.1975, 0.0467], ["C", "8f", 0.1932, 0.1803, 0.9151], ["C", "8f", 0.2278, 0.2668, 0.1312], ["O", "8f", 0.0544, 0.9171, 0.3652], ["O", "8f", 0.1621, 0.0571, 0.7197]], "relaxed_in": "r²SCAN+rVV10", "starting_structure": "a measured one from the Crystallography Open Database"}, "values": {"electron_mass_mₑ": "over 50", "electron_masses_by_direction_mₑ": {"along b": 49, "along [101]": "over 50", "at 21° from [10−1]": "over 50"}, "electron_density_of_states_mass_mₑ": 15, "effective_density_of_conduction_states_at_300_K_per_cm3": 1.4e+21, "conduction_bottom_at": "Γ", "distance_to_the_next_conduction_band_of_its_spin_eV": 0.0, "distance_to_the_conduction_bottom_of_the_other_spin_eV": 0.13, "hole_mass_mₑ": "over 50", "hole_masses_by_direction_mₑ": {"along b": "over 50", "at 17° from the normal to the bc plane": "over 50", "at 17° from c": "over 50"}, "hole_density_of_states_mass_mₑ": 13, "effective_density_of_valence_states_at_300_K_per_cm3": 1.2e+21, "valence_top_at": "near k = (0, 0.66, 0)", "distance_to_the_next_valence_band_of_its_spin_eV": 0.0, "distance_to_the_valence_top_of_the_other_spin_eV": 0.45}, "ground_state": {"method": "r²SCAN+rVV10", "program": "dft", "energy_above_hull_meV_per_atom": 211, "magnetic_order": "ferromagnetic", "kind_of_order_is_decided_in_this_method": false}, "notes_on_the_results": {"notes": ["Electrons, whose edge lies at Γ: 48.6 mₑ along b, 240 along [101] and 710 at 21° from [10−1], with a harmonic mean of 110. Their density-of-states mass, that of one band with both spins which would hold as many carriers as all their valleys do, is 14.9 mₑ. Two bands of one spin meet at the edge, to within 5 meV. The other spin's edge lies about 0.13 eV higher.", "Holes, whose edge lies at a point near k = (0, 0.66, 0): 54 mₑ along b, 100 at 17° from the normal to the bc plane and 420 at 17° from c, with a harmonic mean of 97. Their density-of-states mass, that of one band with both spins which would hold as many carriers as all their valleys do, is 13.4 mₑ. At the edge's own wavevector, the next band of its spin lies 0.02 eV lower. Among the states within 0.1 eV of the edge, that vertical distance falls to zero. The other spin's edge lies about 0.45 eV lower.", "HSE06 puts the conduction bottom near k = (0.5, 0, −0.44), so the electrons' masses may differ from these.", "HSE06 puts the valence top at Γ, so the holes' masses may differ from these.", "The gap of these bands, 1.81 eV, is well under HSE06's, 3.44, but HSE06 can overstate the gaps of such compounds, so either may be the nearer.", "The remaining notes are on the crystal's structure and ground state.", "Its volume ends 6% smaller than in the measured structure from which it began. The calculation leaves out thermal and zero-point expansion.", "The magnetic order is undecided, since the lowest states are too close to rank with confidence."], "on_the_method": {"known_error": "We have no test on magnets or on bands as narrow as its electrons' and holes', whose masses depend strongly on the functional, and whose real carriers often hop as small polarons."}}, "run_times": {"this_property": ["r²SCAN+rVV10 single point with band energies, 6 runs (78 atoms, 48 k-points, spin-polarised): from 39 s (bands at 1 k-point) to 12 min (bands at 320 k-points) on 16 vCPUs (Intel Xeon), summing to 28 min.", "BoltzTraP2, band interpolation and Boltzmann transport (78 atoms, 12 bands, 253 irreducible k-points): 4 s on 4 vCPUs (Intel Xeon).", "Together these used 7.6 vCPU-hours."]}}